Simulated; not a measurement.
{"formula": "Nb3Se5Cl7", "space_group": "P2_1/m", "property": "the gap in a hybrid whose share of exact exchange follows the crystal's screening", "method": {"name": "a dielectric-dependent hybrid, starting from the crystal as relaxed in r²SCAN+rVV10", "program": "dft", "run_in": "DD-r²SCANH with spin–orbit coupling", "in_general": "DD-r²SCANH is r²SCAN with a share 1/ε∞ of exact exchange at every range. Elements beyond Ni bring spin–orbit coupling, except beside some lanthanides. Zero-point motion, narrowing wide gaps by up to 1 eV, is omitted. Allowing for both, over 39 solids (Riemelmoser et al., 2026, Nat. Commun. 17, 8323) its mean error was 0.1 eV for gaps under 4.5 eV and 0.4 above. HSE06 rivals it only below 2 eV. The DFT code gives the permittivity and the levels, and our own scripts find the band edges among them.", "caveats": ["This hybrid has no fitted number, but its authors chose r²SCAN as its base by agreement with measured band gaps, and this crystal may have been among those compared."]}, "structure": {"cell": {"a": 7.62, "b": 12.661, "c": 8.093, "beta": 106.88}, "sites": [["Nb", "2e", 0.0958, 0.25, 0.018], ["Nb", "4f", 0.4769, 0.1096, 0.4405], ["Se", "2e", 0.0719, 0.25, 0.7322], ["Se", "4f", 0.2112, 0.5298, 0.3728], ["Se", "4f", 0.3131, 0.026, 0.6548], ["Cl", "2e", 0.2103, 0.25, 0.3713], ["Cl", "2e", 0.5547, 0.25, 0.6833], ["Cl", "2e", 0.6754, 0.25, 0.3525], ["Cl", "4f", 0.1078, 0.6171, 0.9613], ["Cl", "4f", 0.3526, 0.1169, 0.0984]], "relaxed_in": "r²SCAN+rVV10", "starting_structure": "a measured one from the Crystallography Open Database"}, "values": {"band_gap_by_DD-r²SCANH_in_eV": 2.54, "excess_of_the_least_direct_gap_over_the_band_gap_by_DD-r²SCANH_in_eV": 0.02, "electronic_permittivity_by_r²SCAN": 5.23}, "notes_on_the_results": {"notes": ["The DFT code calculated the crystal as relaxed in r²SCAN+rVV10, with no atom moved, in the dielectric-dependent hybrid DD-r²SCANH, which here is r²SCAN with 19.1% exact exchange at every range.", "That share is the inverse of the electronic permittivity, which by perturbation theory in r²SCAN is 5.23, the mean of the principal values 4.50, 5.24 and 5.94.", "Band gap in DD-r²SCANH, with spin–orbit coupling: 2.54 eV, indirect, from the zone-boundary point k = (0.5, 0, −0.5) to the zone-boundary point k = (0, 0, 0.5). The least direct gap is 2.57 eV, at the zone-boundary point k = (0.5, 0, −0.5). Without the coupling the band gap is 2.55 eV. The change that the coupling makes was found on a coarser k-mesh. Here k is in the reciprocal axes of the conventional cell."]}, "run_times": {"this_calculation": ["r²SCAN DFPT permittivity and Born charges with their ground state (30 atoms, 32 k-points, further k-points of its own for the field's response): 53 s on 16 vCPUs (AMD EPYC).", "r²SCAN-based global hybrid single point with band energies, 2 runs (30 atoms): 2.8 min (8 k-points, bands at 5 k-points) and 3.1 min (12 k-points, bands at 7 k-points) on 32 vCPUs (AMD EPYC).", "r²SCAN+SOC single point with band energies (30 atoms, 12 k-points, with a search for the band edges over many further k-points): 49 s on 16 vCPUs (Intel Xeon).", "r²SCAN-based global hybrid+SOC single point with band energies (30 atoms, 8 k-points, bands at 1 k-point): 12 min on 32 vCPUs (AMD EPYC).", "Together these used 10 vCPU-hours."]}}